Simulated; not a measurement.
{"formula": "GaP", "crystal": "GaP", "space_group": "F-43m", "property": "how much a point defect lowers the lattice thermal conductivity", "of": {"defect": "a vacancy on P's site", "site": "4c (0.25, 0.25, 0.25)", "charge": 1, "unpaired_electrons": 0, "masses_amu": {"P": 31.0}, "1e20_per_cm3_as_percent_of_the_atoms": 0.2}, "series": ["Defects on P's site in GaP, at a charge of +1, as scatterers of heat", "A vacancy on P's site in GaP, at each charge, as a scatterer of heat", "A vacancy on P's site in different crystals, at a charge of +1, as a scatterer of heat"], "method": {"programs": "VASP 6.6.1 for the forces, phono3py 4.13 for three-phonon scattering and the Boltzmann equation, FourPhonon 1.3 for four-phonon scattering, and our own scripts for the sum over the three lowest branches, isotope scattering (by Tamura's formula), relaxations, force constants and T-matrix", "steps": ["The defect was relaxed in r²SCAN from only 3 starting structures, which ended within 0.02 eV of each other, and the lowest was kept, so a lower structure may have been missed. Its charge and spin were chosen to give a closed shell, and we haven't checked that this charge is the stable one at any Fermi level.", "It was relaxed in r²SCAN in supercells of 64 and 216 sites, and from r²SCAN's structure in HSE06 and in PBEsol in 64, each at that method's own lattice constants, in a uniform background charge. Since one k-point can distort a defect in the small supercell, r²SCAN relaxed it there with 4 symmetric ones, and the force that one alone then leaves was taken out of the other two methods' relaxations. Its distances and stretching constants are given for the large supercell in r²SCAN, and for the small one in the other two.", "In each of those, force constants were calculated for the first neighbours of the vacant site, and for any far-moved or spin-bearing atoms and their neighbours, by moves of ±0.02 Å, with symmetry used for equivalent atoms. In r²SCAN's small supercell that was done for the nearest 16 atoms, out to about the second neighbours, and every method takes the outer ones' part from there. HSE06 and PBEsol take the change from the small supercell to the large one from r²SCAN. Further out, to about 11 Å, the change in the force constants comes from the defect's strain and the pure crystal's third-order constants.", "Each phonon's rate of scattering is the T-matrix's, which holds to all orders for one defect in an endless crystal (after Mingo and others, 2010). It's averaged over the defect's orientations, multiplied by the concentration, and added to the phonon's other rates. A rate that is given for a frequency is a weighted mean over the phonons within about 12% of it, each scaled to it as the fourth power (or within about 20% and as the square, for the pure crystal's). So near a sharp resonance it can be far from the rate at that very frequency. Mass and bonds interfere, so their separate parts don't add up to the whole. A resonance here is a frequency at which one scattering channel's phase shift rises through an odd multiple of π/2, where that channel scatters as strongly as it can. It may be sharp or very broad, and is counted only if the shift goes on by at least 0.1π before it falls back. The shifts are found with the crystal's spectrum smoothed over about 0.2% of its highest frequency, so a resonance that needs a sharper feature of that spectrum, such as a flat band's edge, isn't counted. In 200 tests on coarser grids of frequencies and wavevectors, 96% gave the same result within 3%. In the others the lowest resonance moved by up to 60%, or was found on only one grid.", "The pure crystal was relaxed in each method, at 0 K and with no thermal expansion. HSE06's was relaxed in r²SCAN with the hybrid's change in the forces and stress added, as found in a supercell of 64 atoms.", "Its harmonic force constants come from moving each atom by ±0.02 Å, in r²SCAN in a supercell of 216 atoms. HSE06's and PBEsol's are those, plus the method's own difference from r²SCAN in 64 atoms. Each supercell has one k-point, away from Γ, and a cutoff of 420 eV. The host's Ga has its d shell in the PAW core. The dipoles' long-range part has VASP's Born charges in PBEsol, and the electronic permittivity in r²SCAN from our DFT code. It's multiplied by 1.02 in HSE06 and 0.89 in PBEsol, as fitted to their distant force constants.", "Its third- and fourth-order constants were fitted to the forces in small, randomly shaken supercells, in r²SCAN and in PBEsol. HSE06 has no fit of its own. It takes r²SCAN's, with the third order multiplied by 1.01, the ratio of the two methods' cubic forces in one shaken supercell.", "The conductivity is the lattice's alone, with three-phonon, four-phonon and natural isotope scattering, and is a mean over directions unless one is named. Relaxation times were summed over a mesh of 29,791 wavevectors, except in the three lowest branches, which our own script summed over 6,000 distinct ones that crowd towards Γ. There the three- and four-phonon rates are interpolated, with the three-phonon ones near Γ calculated on meshes two and four times as fine. For longer waves than were calculated, both are taken to fall as the square of the frequency. What the full solution of the Boltzmann equation adds to the relaxation times' result was taken from a mesh of 9,261 wavevectors, and the tunnelling between branches was added."], "known_error": "This method missed our pass mark against measurements at 300 K. For 11 impurities that give few free carriers, r²SCAN's added thermal resistivity is typically off by a factor of 1.6, either way, where the mark was 1.5. The worst three are off by 2.5 to 3, and the conductivity itself typically by 22%. Of 21 pairs of their samples that differ clearly, 15 are in the right order. A twelfth impurity gave no result. It's much worse for dopants that give free carriers. For five in Si, 3C-SiC and GaN, the measured added resistivity is typically four times r²SCAN's, and can be far more, probably because the carriers' own scattering is left out. So these values aren't those of a crystal with that many free carriers. The change in the force constants is cut off beyond the nearest atoms, in every method alike. Against r²SCAN's own forces for a frozen sound wave, on ten dopants, that put the bonds' part of the scattering off by about 10% in the middle of the acoustic band, and by a typical factor of 1.5 (2.7 at worst) at the lowest frequencies tested, either way. Against published calculations of 12 defects, r²SCAN's added resistivity is within 40% for nine. For three shallow dopants it's about two to four times smaller than theirs, which we haven't explained."}, "results": {"r²SCAN": {"mean_conductivity_at_300_K_without_free_carriers_W_per_m_K": {"pure": 103, "1e17 per cm³": 101, "1e18 per cm³": 92.0, "1e19 per cm³": 59.1, "1e20 per cm³": 22.4, "1e21 per cm³": 6.61}, "defects_per_cm3_that_lower_it_by": {"a tenth": 9.4e+17, "half": 1.5e+19}, "with_1e20_defects_per_cm3": {"fall_at_300_K_percent": 78, "added_thermal_resistivity_at_300_K_m_K_per_kW": 35, "other_conductivities_W_per_m_K": {"at 200 K": {"pure": 173, "with_defects": 28.6}, "at 400 K": {"pure": 71.1, "with_defects": 18.8}, "at 600 K": {"pure": 42.1, "with_defects": 14.6}, "with boundaries that limit free paths to 20 nm, at 300 K": {"pure": 8.03, "with_defects": 5.81}, "with boundaries that limit free paths to 100 nm, at 300 K": {"pure": 22.3, "with_defects": 10.6}, "with boundaries that limit free paths to 1000 nm, at 300 K": {"pure": 58.9, "with_defects": 14.7}}, "below_which_half_of_the_heat_is_carried_by_relaxation_times_at_300_K": {"frequency_THz": {"pure": 2.1}, "free_path_nm": {"pure": 770}}, "mean_scattering_rates_of_phonons_at_300_K_per_ns": {"0.5 THz": {"in_the_pure_crystal": 0.77}, "1 THz": {"in_the_pure_crystal": 5.0}, "1.5 THz": {"in_the_pure_crystal": 3.6}, "2 THz": {"in_the_pure_crystal": 3.9}}}, "lowest_resonance": {"frequency_THz": 0.87}, "the_neighbours_of_the_empty_site": [{"to": "2 Ga", "distance_Å": 2.09}, {"to": "2 Ga", "distance_Å": 2.61}], "P's_neighbours_in_the_pure_crystal": [{"to": "4 Ga", "distance_Å": 2.37, "stretching_constant_eV_per_Å2": 6.4}]}, "HSE06": {"mean_conductivity_at_300_K_without_free_carriers_W_per_m_K": {"pure": 113, "1e17 per cm³": 111, "1e18 per cm³": 98.4, "1e19 per cm³": 60.9, "1e20 per cm³": 25.0, "1e21 per cm³": 8.51}, "defects_per_cm3_that_lower_it_by": {"a tenth": 7.1e+17, "half": 1.3e+19}, "with_1e20_defects_per_cm3": {"fall_at_300_K_percent": 78, "added_thermal_resistivity_at_300_K_m_K_per_kW": 31, "other_conductivities_W_per_m_K": {"at 200 K": {"pure": 189, "with_defects": 33.2}, "at 400 K": {"pure": 78.3, "with_defects": 20.6}, "at 600 K": {"pure": 46.7, "with_defects": 15.6}, "with boundaries that limit free paths to 20 nm, at 300 K": {"pure": 8.41, "with_defects": 5.92}, "with boundaries that limit free paths to 100 nm, at 300 K": {"pure": 23.6, "with_defects": 10.7}, "with boundaries that limit free paths to 1000 nm, at 300 K": {"pure": 63.2, "with_defects": 14.8}}, "below_which_half_of_the_heat_is_carried_by_relaxation_times_at_300_K": {"frequency_THz": {"pure": 2.1}, "free_path_nm": {"pure": 840}}, "mean_scattering_rates_of_phonons_at_300_K_per_ns": {"0.5 THz": {"in_the_pure_crystal": 0.75}, "1 THz": {"in_the_pure_crystal": 4.4}, "1.5 THz": {"in_the_pure_crystal": 3.4}, "2 THz": {"in_the_pure_crystal": 3.5}, "3 THz": {"in_the_pure_crystal": 24}, "4 THz": {"in_the_pure_crystal": 120}}}, "lowest_resonance": {"frequency_THz": 1.1}, "the_neighbours_of_the_empty_site": [{"to": "2 Ga", "distance_Å": 2.06}, {"to": "2 Ga", "distance_Å": 2.69}], "P's_neighbours_in_the_pure_crystal": [{"to": "4 Ga", "distance_Å": 2.37, "stretching_constant_eV_per_Å2": 6.7}]}, "PBEsol": {"mean_conductivity_at_300_K_without_free_carriers_W_per_m_K": {"pure": 98.3, "1e17 per cm³": 96.7, "1e18 per cm³": 87.2, "1e19 per cm³": 56.9, "1e20 per cm³": 21.1, "1e21 per cm³": 5.83}, "defects_per_cm3_that_lower_it_by": {"a tenth": 8.5e+17, "half": 1.6e+19}, "with_1e20_defects_per_cm3": {"fall_at_300_K_percent": 79, "added_thermal_resistivity_at_300_K_m_K_per_kW": 37, "other_conductivities_W_per_m_K": {"at 200 K": {"pure": 168, "with_defects": 26.4}, "at 400 K": {"pure": 66.4, "with_defects": 17.8}, "at 600 K": {"pure": 38.3, "with_defects": 13.7}, "with boundaries that limit free paths to 20 nm, at 300 K": {"pure": 8.13, "with_defects": 5.76}, "with boundaries that limit free paths to 100 nm, at 300 K": {"pure": 22.0, "with_defects": 10.4}, "with boundaries that limit free paths to 1000 nm, at 300 K": {"pure": 56.3, "with_defects": 14.1}}, "below_which_half_of_the_heat_is_carried_by_relaxation_times_at_300_K": {"frequency_THz": {"pure": 2.0}, "free_path_nm": {"pure": 760}}, "mean_scattering_rates_of_phonons_at_300_K_per_ns": {"0.5 THz": {"in_the_pure_crystal": 0.88}, "1 THz": {"in_the_pure_crystal": 3.4}, "1.5 THz": {"in_the_pure_crystal": 3.5}, "2 THz": {"in_the_pure_crystal": 5.6}, "3 THz": {"in_the_pure_crystal": 32}, "4 THz": {"in_the_pure_crystal": 110}}}, "lowest_resonance": {"frequency_THz": 0.71}, "the_neighbours_of_the_empty_site": [{"to": "2 Ga", "distance_Å": 2.06}, {"to": "2 Ga", "distance_Å": 2.63}], "P's_neighbours_in_the_pure_crystal": [{"to": "4 Ga", "distance_Å": 2.37, "stretching_constant_eV_per_Å2": 6.5}]}}, "structure": {"host": {"cell_in_Å": {"r²SCAN": {"a": 5.467}, "HSE06": {"a": 5.463}, "PBEsol": {"a": 5.474}}, "sites_in_r²SCAN": [["Ga", "4a", 0.0, 0.0, 0.0], ["P", "4c", 0.25, 0.25, 0.25]], "starting_structure": "a measured one from the Crystallography Open Database"}, "nearby_atoms_in_r²SCAN_in_Å_from_the_empty_site_with_x_along_a_and_y_in_the_plane_of_a_and_b": [["Ga", -1.16, -1.16, -1.3], ["Ga", 1.16, 1.16, -1.3], ["Ga", 1.51, -1.51, 1.48], ["Ga", -1.51, 1.52, 1.48], ["P", 2.63, 2.63, -0.03], ["P", -2.63, -2.63, -0.03], ["P", -2.69, 0.01, -2.71], ["P", -0.01, 2.69, -2.71], ["P", 0.01, -2.69, -2.71], ["P", 2.69, -0.01, -2.71], ["P", 2.73, 0.02, 2.73], ["P", -0.02, -2.73, 2.73], ["P", -2.73, -0.02, 2.73], ["P", 0.02, 2.73, 2.73], ["P", 2.75, -2.75, -0.03], ["P", -2.75, 2.75, -0.03]]}, "notes": {"on all the methods": ["These values are for this defect alone, spread at random, with no clusters or precipitates. The higher concentrations may be far more than the crystal can dissolve.", "A charged defect comes with free carriers or with other defects that balance its charge, and their own scattering is left out, as is any heat that carriers conduct. For a shallow dopant, the free carriers can scatter more than the dopant does.", "The charge's pull on the ions is included only within the supercell. In 16 tests in r²SCAN, carrying it on to 11 Å by Coulomb's law typically raised the added resistivity by about 10% (from −4 to +21%), so it's probably a little low here, unless other charges screen that pull. The rates at the lowest frequencies typically rose by half, and at most nearly threefold, while some others fell. In 56 more tests it moved the lowest resonance by over 10% in about a tenth, and at most by a factor of two.", "Spin–orbit coupling is left out.", "In r²SCAN, the added resistivity at 1e20 per cm³ changes by 0.65% without the finest mesh of wavevectors, by relaxation times, and by 4.6% if the second neighbours' own force constants come from the strain alone.", "The pure crystal's own force constants and scattering rates were calculated once beforehand, in 113 core-hours, which the runs below leave out.", "VASP prints its BRMIX warning once in a charged cell's first, rough run, since that starts from neutral atoms' density. That one is harmless."], "on r²SCAN": ["An atom beside the defect is held so loosely that it would move by 0.23 Å (root mean square) along its softest direction at 300 K, against 0.08 Å in the pure crystal. Harmonic force constants describe that poorly, so these values are rough."], "on HSE06": ["An atom beside the defect is held so loosely that it would move by 0.18 Å (root mean square) along its softest direction at 300 K, against 0.08 Å in the pure crystal. Harmonic force constants describe that poorly, so these values are rough."], "on PBEsol": ["An atom beside the defect is held so loosely that it would move by 0.28 Å (root mean square) along its softest direction at 300 K, against 0.09 Å in the pure crystal. Harmonic force constants describe that poorly, so these values are rough.", "Left free, it lost some of the symmetry of r²SCAN's structure in the small supercell, but gained under 1 meV by that. The single k-point lacks that symmetry too and is the likely cause, so it was relaxed again with the symmetry held, and that is the structure used."]}, "run_times": ["r²SCAN relaxation in VASP, 6 runs (63 to 215 atoms): 257 to 1,022 s each on 32 vCPUs (AMD EPYC, Intel Xeon).", "r²SCAN relaxation in VASP (63 atoms): 63 s on 16 vCPUs (AMD EPYC).", "r²SCAN force constants in VASP (63 atoms): 1,054 s on 16 vCPUs (Intel Xeon).", "the change in the force constants, and the supercell's stability, 4 runs: 1 to 2 s each on 4 vCPUs (AMD EPYC, Intel Xeon).", "r²SCAN force constants in VASP, 2 runs (215 atoms): 1,598 to 1,635 s each on 32 vCPUs (AMD EPYC, Intel Xeon).", "the change in the force constants, matched between the supercells, 3 runs: 1 to 2 s each on 4 vCPUs (Intel Xeon).", "the T-matrix, and the Boltzmann equation in phono3py, 3 runs: 281 to 296 s each on 16 vCPUs (AMD EPYC).", "the scattering's phase shifts, for any resonances, 3 runs: 90 to 110 s each on 16 vCPUs (AMD EPYC, Intel Xeon).", "HSE06 relaxation in VASP (63 atoms): 459 s on 16 vCPUs (AMD EPYC).", "HSE06 force constants in VASP (63 atoms): 807 s on 16 vCPUs (AMD EPYC).", "PBEsol relaxation in VASP, 2 runs (63 atoms): 70 to 75 s each on 16 vCPUs (AMD EPYC, Intel Xeon).", "PBEsol force constants in VASP (63 atoms): 150 s on 16 vCPUs (AMD EPYC)."]}